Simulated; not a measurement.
{"formula": "MgZrAg2", "space_group": "P4/mmm", "property": "plasma frequency and Fermi velocity", "method": {"name": "r²SCAN", "program": "The DFT code and BoltzTraP2 26.3.1", "known_error": "In our tests on 28 metals, its plasma frequencies missed the measured ones by 13% in the median and were mostly too high, most of all in the magnets Fe and FeSn, at 1.7 and 2.6 times the measured."}, "notes": ["BoltzTraP2 interpolated the bands from 1100 irreducible k-points. The sums over the Fermi surface are at 300 K, without spin–orbit coupling. The plasma frequency is Drude's, unscreened. All electrons are taken to have one mean free path λ, which isn't calculated. Correlations that make electrons heavier are left out.", "These are the figures of the magnetic order that is given, and can change much with that order.", "The remaining notes are on the crystal's structure and ground state.", "r²SCAN can give a metal moments that are too large, or that the real one lacks, and can choose the wrong order."], "caution": "Some of these results are doubtful; see the notes after them.", "values": {"plasma_frequency_eV": 6.02, "rms_fermi_velocity_1e5_m_per_s": 6.87, "resistivity_times_mean_free_path_1e-16_ohm_m2": 10.0, "lowest_plasma_frequency_eV": 5.23, "highest_plasma_frequency_eV": 6.38, "resistivity_times_mean_free_path_along_best_axis_1e-16_ohm_m2": 9.0, "resistivity_times_mean_free_path_along_worst_axis_1e-16_ohm_m2": 12.9, "spin_polarisation_of_current_percent": -1}, "structure": {"cell": {"a": 3.19, "c": 7.482}, "sites": [["Mg", "1a", 0, 0, 0], ["Zr", "1b", 0, 0, 0.5], ["Ag", "2h", 0.5, 0.5, 0.2333]], "relaxed_in": "r²SCAN", "starting_structure": "a calculated one from the Alexandria database"}, "ground_state": {"method": "r²SCAN", "program": "dft", "energy_above_hull_meV_per_atom": 61, "magnetic_order": "ferromagnetic", "kind_of_order_is_decided_in_this_method": false}, "notes_on_the_results": {"notes": ["Those differ slightly, which adds to the error of any difference between the runs, and can by itself fail a check.", "The plasma frequency is 6.38 eV in the ab plane and 5.23 along c, with a root mean square of 6.02.", "The resistivity times λ is 9.00 × 10⁻¹⁶ Ω m² in the ab plane and 12.9 along c, with a harmonic mean of 10.0.", "The mean plasma frequency is 4.24 eV for the majority spin and 4.27 eV for the minority spin, which add in squares. In these sums the two spins have 0.34 and 0.22 states per eV and atom, with root-mean-square velocities of 6.20 and 7.81 × 10⁵ m/s. With one relaxation time, the current's spin polarisation is 1%, in favour of the minority spin.", "The remaining notes are on the crystal's structure and ground state.", "The crystal's relaxation began in space group Pmmm with 4 atoms in the primitive cell, and ended within 0.03 Å of the higher symmetry of space group P4/mmm.", "Another structure of this formula, one built by analogy with a form of MgZrAu₂, in space group Fm-3m, lies 24 meV per atom below the crystal.", "The magnetic order is undecided, since the lowest states are too close to rank with confidence."]}, "run_times": {"this_property": ["r²SCAN single point with band energies, 6 runs (4 atoms, 2,880 k-points, spin-polarised): from 28 s (bands at 177 k-points) to 39 s (bands at 1,100 k-points) on 16 vCPUs (Intel Xeon), summing to 3.1 min.", "r²SCAN single point with band energies, 8 runs (4 atoms, 2,880 k-points, spin-polarised): from 74 s (bands at 177 k-points) to 2.4 min (bands at 448 k-points) on 16 vCPUs, summing to 14 min.", "BoltzTraP2, band interpolation and Boltzmann transport, 3 runs (4 atoms): from 17 s (8 bands, 177 irreducible k-points) to 23 s (9 bands, 1,100 irreducible k-points) on 4 vCPUs (Intel Xeon), summing to 61 s.", "Together these used 4.6 vCPU-hours."]}}